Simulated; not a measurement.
{"formula": "K3HBr2", "space_group": "P-3m1", "property": "effective masses", "method": {"name": "r²SCAN+rVV10 without spin–orbit coupling or phonons, as the bare bands' conductivity masses, averaged over each edge's carriers at 300 K", "program": "The DFT code and BoltzTraP2 26.3.1", "known_error": "We have no test on bands as narrow as its holes', whose masses depend strongly on the functional, and whose real carriers often hop as small polarons, while in our tests the electrons' masses of 12 semiconductors were 8% off HSE06's."}, "notes": ["A carrier's mass is the harmonic mean over directions.", "The distance to the next band is the least at one k-point, among the states within 0.1 eV of the edge.", "Values are capped at 50 mₑ. A heavier mass is only rough, and the interpolation's noise can make it far too light.", "The remaining notes are on the crystal's structure and ground state.", "The gap in r²SCAN+rVV10 is typically 20 to 30% too narrow, by our tests."], "values": {"electron_mass_mₑ": 0.44, "electron_masses_by_direction_mₑ": {"in the ab plane": 0.48, "along c": 0.38}, "electron_density_of_states_mass_mₑ": 0.43, "effective_density_of_conduction_states_at_300_K_per_cm3": 7.2e+18, "conduction_bottom_at": "A", "distance_to_the_next_conduction_band_eV": 1.39, "hole_mass_mₑ": 6.9, "hole_masses_by_direction_mₑ": {"in the ab plane": 4.6, "along c": "over 50"}, "hole_density_of_states_mass_mₑ": 11, "effective_density_of_valence_states_at_300_K_per_cm3": 9.3e+20, "valence_top_at": "H", "distance_to_the_next_valence_band_eV": 1.46}, "structure": {"cell": {"a": 4.429, "c": 10.943}, "sites": [["K", "1a", 0, 0, 0], ["K", "2d", "1/3", "2/3", 0.3615], ["H", "1b", 0, 0, 0.5], ["Br", "2d", "1/3", "2/3", 0.8194]], "relaxed_in": "r²SCAN+rVV10", "starting_structure": "a calculated one from the Open Quantum Materials Database"}, "ground_state": {"method": "r²SCAN+rVV10", "program": "dft", "energy_above_hull_meV_per_atom": 24, "magnetic_order": "none"}, "notes_on_the_results": {"notes": ["Holes, whose edge lies at H: 4.62 mₑ in the ab plane and 3100 along c, with a harmonic mean of 6.92. Their density-of-states mass, with all bands and valleys, is 11.1 mₑ. At the edge's own wavevector, the next band lies 1.88 eV lower. Among the states within 0.1 eV of the edge, that vertical distance falls to about 1.46 eV."]}, "run_times": {"this_property": ["r²SCAN+rVV10 single point with band energies, 2 runs (6 atoms, 75 k-points): 10 s (bands at 55 k-points) and 11 s (bands at 50 k-points) on 4 vCPUs (Intel Xeon).", "r²SCAN+rVV10 single point with band energies, 3 runs (6 atoms, 75 k-points): from 4 s (bands at 200 k-points) to 7 s (bands at 320 k-points) on 16 vCPUs, summing to 17 s.", "BoltzTraP2, band interpolation and Boltzmann transport (6 atoms, 2 bands, 265 irreducible k-points): 4 s on 4 vCPUs (AMD EPYC).", "Together these used 6.2 vCPU-minutes."]}}